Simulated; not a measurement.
{"formula": "Y2GeCl2", "space_group": "P-3m1", "property": "band gap", "method": {"name": "HSE06, without phonons or spin–orbit coupling, but for the values that name the coupling", "program": "dft", "known_error": "In our tests on 27 semiconductors to which it gave under 1 eV, HSE06 missed the measured gap by 0.2 eV on average."}, "structure": {"cell": {"a": 4.07, "c": 9.136}, "sites": [["Y", "2d", "1/3", "2/3", 0.1761], ["Ge", "1a", 0, 0, 0], ["Cl", "2d", "1/3", "2/3", 0.6544]], "relaxed_in": "r²SCAN+rVV10", "starting_structure": "a calculated one from the Open Quantum Materials Database"}, "values": {"band_gap_eV": 0.44, "gap_type": "indirect", "valence_top_at": "Γ", "conduction_bottom_at": "M", "least_direct_gap_eV": 0.99, "least_direct_gap_at": "M", "band_gap_with_spin_orbit_eV": 0.4}, "ground_state": {"method": "r²SCAN+rVV10", "program": "dft", "energy_above_hull_meV_per_atom": 0, "band_gap_eV": 0.24, "magnetic_order": "none"}, "notes_on_the_results": {"notes": ["The gap with spin–orbit coupling is HSE06's, less the 0.04 eV that the coupling takes from the gap in r²SCAN on this structure."]}, "run_times": {"this_property": ["HSE06 single point with band energies, 2 runs (5 atoms, 144 k-points): 15 s (bands at 6 k-points) and 16 s (bands at 2 k-points) on 16 vCPUs (AMD EPYC).", "r²SCAN single point, 2 runs (5 atoms): 4 s (72 k-points) and 6 s (324 k-points) on 4 vCPUs (AMD EPYC).", "r²SCAN single point with band energies, 2 runs (5 atoms, 243 k-points): 6 s (bands at 26 k-points) and 8 s (bands at 111 k-points) on 4 vCPUs (AMD EPYC).", "r²SCAN+SOC single point with band energies (5 atoms, 144 k-points, with a search for the band edges over many further k-points): 6 s on 16 vCPUs (AMD EPYC).", "Together these used 11 vCPU-minutes.", "Of these, the runs added for a study of the band edges with spin–orbit coupling (methods run: r²SCAN, r²SCAN+SOC) used 3.2 vCPU-minutes.", "A calculation may also rest on runs that weren't added for it."]}}